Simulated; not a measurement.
{"formula": "LaYSeS", "space_group": "R3m", "property": "band gap", "method": {"name": "HSE06, without phonons or spin–orbit coupling", "program": "dft", "known_error": "In our tests HSE06 closed several narrow gaps, of up to 0.3 eV, and an optical one of 0.75 eV. A zero can also be false where the real crystal has a lower symmetry."}, "notes": ["The calculation keeps the crystal's symmetry, so it could miss a gap that needs orbitals or charges to order, or atoms to pair."], "structure": {"cell": {"a": 4.079, "c": 20.566}, "sites": [["La", "3a", 0, 0, 0], ["Y", "3a", 0, 0, 0.4848], ["Se", "3a", 0, 0, 0.2362], ["S", "3a", 0, 0, 0.75]], "relaxed_in": "r²SCAN", "starting_structure": "a calculated one from the Alexandria database"}, "values": {"band_gap_eV": 0.0}, "ground_state": {"method": "r²SCAN", "program": "dft", "energy_above_hull_meV_per_atom": 6, "band_gap_eV": 0.0, "magnetic_order": "none"}, "run_times": {"this_property": ["HSE06 single point with band energies (4 atoms, 196 k-points, bands at 9 k-points): 1.8 min on 16 vCPUs (AMD EPYC)."]}}